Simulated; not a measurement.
{"property": "XPS core-level shifts at a defect", "host": "zinc-blende AlAs", "formula": "AlAs", "space_group": "F-43m", "defect": "Zn on a site of Al", "symbol": "Zn_Al(-1)", "charge": -1, "series": ["Core-level shifts of the host's atoms around a guest on a site of Al in zinc-blende AlAs"], "method": "Every value is calculated by DFT, and not measured, in the plane-wave PAW program VASP 6.6.1. The cell has 216 sites, on a lattice from r²SCAN in our DFT code, with one mean-value k-point, a cutoff of 320 eV, a finer grid for the density than usual and the PAW files Al_GW, As_GW and Zn. The start is the lowest state of this charge in an earlier search of many sites, shapes and spins, in r²SCAN and HSE06. Its relaxation is in the meta-GGA r²SCAN, as a closed shell. That state's bonds, charges and core levels are used to choose at most three atoms, within 5.5 Å of the defect. On that structure, r²SCAN, the screened hybrid HSE06 and the GGA PBEsol give each one's binding energy as the difference of two total energies (ΔSCF), without and with a whole core hole. Its electron leaves the cell, the valence electrons relax, and the atoms and the other core electrons are held. The hole has no spin, and there is no spin–orbit coupling. Such an energy holds a constant of the PAW file, so only its shift is given, from a reference in the same supercell. Our own code aligns each cell with the perfect one by its far atoms' core levels, and takes out the potential of a charged defect's images, as Kumagai and Oba's point charges (Phys. Rev. B 89, 195205) in the crystal's calculated static permittivity. Bader charges are from critic2, with the smooth valence density summed in the whole density's basins, so they can differ from all-electron ones. The warm-ups start from neutral atoms' density, which in a charged cell draws a harmless warning from VASP's mixer (BRMIX).", "definitions": "A positive shift is to a higher binding energy. It's that between two peaks of one sample, with one Fermi level, in the limit of few defects. A defect that moves the Fermi level also moves all the peaks together, which isn't counted. A charged defect's own potential is counted, with no screening by free carriers or by a nearby defect of the other sign. The initial-state part is from the Kohn–Sham core level in the ground state, and the screening part is the rest, which is negative where the electrons screen the hole better than at the reference. The final state is the one that an SCF with a closed shell reached, and there are no satellites, widths or intensities. Few atoms lie beside a dilute defect, so a shift doesn't show that its peak could be seen. A small v is a vacancy.", "lab_check": "This method missed its lab check, whose mark was a mean miss of 25%. On 36 shifts of a host's atom with one or two known bonds changed, r²SCAN's mean miss was 0.63 eV, or 56% of the measured shifts' mean size (59% in HSE06 and 52% in PBEsol). Of the 34 that were measured at 0.3 eV or more, it gave 33 the right sign and 1 almost no shift, but it gave the smaller shift of Si–H in silicon the wrong sign. All are lines of O, C, Si, Ge or As, so no metal's line was checked, and none was measured at a lone defect in a bulk crystal. They are of the same bond at a surface, at an interface or in a film, where its strain, screening and charge differ. Our shift was too large in 13 of the 14 where our defect was charged (mostly O–H), and too small in 15 of the 22 where it was neutral. On 6 shifts between two forms of a guest, mostly in heavily doped or implanted samples, r²SCAN's mean miss was 2.55 eV (89%), with every sign right. Most of that miss is from two shifts in SiO₂ between forms of opposite charge, which it made about 2.5 times too large.", "known_error": "In our tests in r²SCAN, a cell about twice as large moved 35 shifts at 16 charged defects by a mean 0.02 eV (1.5% of their mean size) and at most 0.08, and 12 shifts at 6 neutral ones by a mean 0.04 eV (6%) and at most 0.15, at a deep defect in silicon. A cutoff of 600 eV with harder PAW files for the light elements moved 20 shifts by a mean 0.01 eV (0.7%). Like atoms' core levels in the perfect cells differ by up to 0.04 eV, and mostly by under 0.01, so a shift of under 0.1 eV means little. Searching 47 defects again, with three times the random moves, found a state that was over 0.1 eV lower at 5 of their 154 stable charges (3%), all in oxides.", "notes": ["Zn's own line isn't given, as this defect is the reference for Zn's other forms in this crystal.", "With one k-point, atoms that should be alike beside a deep defect in silicon can differ in their places and shifts, and the most shifted of them is the one given. This host has shown the same error.", "This PAW file for As freezes the shallow 3d shell that holds the hole, which can put its shifts off, above all beside O or F. ", "In our tests on a few gas molecules, the frozen core of this PAW file for Al put two Al 2p shifts a mean 0.15 eV (12%) off all-electron ΔSCF's in PySCF."], "lines": [{"line": "As 3d", "atom": "As2", "which": "the As whose bonds the defect changes most, or one of several such, which is on or near a site of its own, 2.5 Å from the nearest part of the defect", "neighbours_in_r²SCAN": "3 Al at 2.43 Å and 1 Zn at 2.46 Å", "Bader_charge_in_r²SCAN_e": -1.78, "against": "the line of As in the perfect crystal", "shift_eV": {"r²SCAN": -0.64, "HSE06": -0.64, "PBEsol": -0.58}, "agreement_between_methods": "The three methods agree on the sign. They span 0.06 eV, or 10% of their mean size.", "parts_in_r²SCAN_eV": {"initial_state": -0.61, "screening": -0.03}, "alignment_and_images_included_in_r²SCAN_eV": -0.24, "reference_sites_in_r²SCAN": [{"neighbours": "4 Al at 2.46 Å", "Bader_charge_e": -2.02}]}, {"line": "Al 2p", "atom": "Al17", "which": "of the Al at and around the defect, the one with the largest initial-state shift, which is on or near a site of its own, 4.0 Å from the nearest part of the defect", "neighbours_in_r²SCAN": "4 As at 2.43 to 2.47 Å", "Bader_charge_in_r²SCAN_e": 2.02, "against": "the line of Al in the perfect crystal", "shift_eV": {"r²SCAN": -0.37, "HSE06": -0.37, "PBEsol": -0.35}, "agreement_between_methods": "The three methods agree on the sign. They span 0.02 eV, or 6% of their mean size.", "parts_in_r²SCAN_eV": {"initial_state": -0.37, "screening": 0.0}, "alignment_and_images_included_in_r²SCAN_eV": -0.23, "reference_sites_in_r²SCAN": [{"neighbours": "4 As at 2.46 Å", "Bader_charge_e": 2.02}]}], "structure_in_r²SCAN": {"shape": "One Zn lies on a 4-fold site of Al, with 4 As at 2.46 Å.", "largest_force_eV_per_Å": 0.02, "triplet_above_the_closed_shell_at_this_structure_and_k_point_eV": 2.03, "nearest_and_most_shifted_atoms": {"columns": "atom, x, y and z (Å from the defect's middle), Bader charge (e), and initial-state shift (eV; Al 2p and As 3d) from its own site in the perfect crystal, or for one of the defect's own atoms from its reference", "rows": ["Zn1 0.000 0.000 0.000 +0.56 –", "As2 1.419 1.418 1.416 -1.78 -0.61", "As3 -1.419 -1.418 1.416 -1.78 -0.61", "As4 -1.418 1.418 -1.418 -1.78 -0.61", "As5 1.416 -1.419 -1.420 -1.78 -0.61", "Al6 0.026 2.826 2.825 +2.02 -0.37", "Al7 2.827 0.025 2.825 +2.02 -0.37", "Al8 -0.027 -2.827 2.825 +2.02 -0.37", "Al9 -2.826 0.025 -2.827 +2.02 -0.37", "Al10 -0.026 2.825 -2.827 +2.02 -0.37", "Al11 2.825 -2.827 -0.029 +2.02 -0.37", "Al12 -2.827 -0.028 2.825 +2.02 -0.37", "Al13 2.828 2.826 0.025 +2.02 -0.37", "Al14 -2.827 2.826 -0.027 +2.02 -0.37", "Al15 2.826 -0.028 -2.828 +2.02 -0.37", "Al16 -2.826 -2.829 0.025 +2.02 -0.37", "Al17 0.026 -2.829 -2.829 +2.02 -0.37"]}, "primitive_cell_Å": ["2.8394 -2.8394 0.0000", "-2.8394 0.0000 -2.8393", "2.8394 2.8394 0.0000"], "supercell_matrix": [[-3, -6, -3], [-3, 0, 3], [-3, 0, -3]], "nearest_image_Å": 17}, "run_times": ["r²SCAN relaxation in VASP, with core levels and a triplet's single point (216 atoms): 1,357 s on 16 vCPUs (AMD EPYC).", "r²SCAN relaxation of the perfect cell in VASP, with core levels (216 atoms): 293 s on 16 vCPUs (AMD EPYC).", "r²SCAN single point in VASP, and its Bader charges in critic2, 2 runs (216 atoms): 664 to 722 s each on 16 vCPUs (Intel Xeon).", "r²SCAN single points without a core hole and with each, in VASP, from a semilocal warm-up, 3 runs (216 atoms): 710 to 1,405 s each on 16 vCPUs (AMD EPYC).", "HSE06 single point without a core hole, in VASP, from a semilocal warm-up, 2 runs (216 atoms): 1,496 to 1,582 s each on 16 vCPUs (Intel Xeon).", "HSE06 single point with a core hole, in VASP, from a semilocal warm-up, 4 runs (216 atoms): 1,186 to 1,498 s each on 16 vCPUs (AMD EPYC, Intel Xeon).", "PBEsol single points without a core hole and with each, in VASP, from a semilocal warm-up, 3 runs (216 atoms): 309 to 646 s each on 16 vCPUs (AMD EPYC, Intel Xeon).", "PBEsol single point without a core hole, in VASP, from a semilocal warm-up (216 atoms): 176 s on 16 vCPUs (Intel Xeon)."]}